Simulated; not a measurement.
{"formula": "CaCrO3", "space_group": "Pnma", "property": "a calculation that gave no result", "of": {"calculation": "magnetocrystalline anisotropy", "settings": {"functional": "r2SCAN", "self-consistent": false}}, "method": {"name": "magnetocrystalline anisotropy, for the crystal as relaxed in r²SCAN+U (U = 1 eV on Cr)", "program": "dft"}, "notes": ["The remaining notes are on the crystal's structure and ground state.", "r²SCAN+U can choose the wrong magnetic order, or give one to a crystal that really has none."], "structure": {"cell": {"a": 5.377, "b": 7.401, "c": 5.272}, "sites": [["Ca", "4c", 0.0399, 0.25, 0.4931], ["Cr", "4a", 0, 0, 0], ["O", "4c", 0.4861, 0.25, 0.5682], ["O", "8d", 0.2065, 0.536, 0.7177]], "relaxed_in": "r²SCAN+U (U = 1 eV on Cr)", "starting_structure": "a calculated one from the Materials Project"}, "ground_state": {"method": "r²SCAN+U", "program": "dft", "energy_above_hull_meV_per_atom": 46, "magnetic_order": "antiferromagnetic"}, "notes_on_the_results": {"notes": ["The anisotropy is not settled, since the spins' response to spin–orbit coupling comes out unstable. An unstable response may be the method's fault, or the calculated collinear order may be no minimum.", "The remaining notes are on the crystal's structure and ground state.", "In our tests on oxides of tetravalent or pentavalent Cr, so narrow a gap in r²SCAN with a U was typically a quarter of HSE06's. So it may be several times too narrow, though the only one that we could set against measurement was too wide."]}, "run_times": {"this_calculation": ["r²SCAN single point with force-theorem magnetic anisotropy, stopped by an error, 3 runs (20 atoms, 90 k-points, spin-polarised): 31 to 51 s each on 16 vCPUs (AMD EPYC), summing to 1.9 min."]}}